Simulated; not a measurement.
{"material": "amorphous Hf₅₅La₃₇Si₈ oxide", "family": "amorphous high-κ oxides", "design": {"base": "Hf", "second": "La", "second_percent": 37, "third": "Si", "third_percent": 8, "fourth": null, "fourth_percent": 0, "nitrogen": 0}, "nominal_atomic_percent": {"Hf": 19.54, "La": 13.14, "O": 64.48, "Si": 2.84}, "method": "The learned potential PET-MAD-S 1.6 cooled 6 melts of about 101 atoms (starting temperature 4300 to 4500 K) at 95 to 290 K/ps, with its pressure corrected to DFT's, to 45% of their starting temperature, and then to 300 K in a few ps. r²SCAN+rVV10 then relaxed each glass's atoms and volume at 0 K. Springs kept the hot anions from pairing. So fast a quench leaves more disorder than a real glass has, and the composition may really crystallise or unmix. VASP then calculated the cells in r²SCAN+rVV10 at one k-point, without spin. A cell counts as relaxed if no force is over 0.15 eV/Å. A learned potential proposes how the ions follow a strain or a field, and directions in which it slides are pinned. That can leave one cell's modulus a fifth too high. The moduli are Voigt's averages, an upper bound. Neighbours are counted within 1.32 times the cation's usual distance to its three nearest anions, and their means are over the cations. The mean bond length averages each kind of bond's median. The formation energy is from the elements' crystals and molecules, whose runs had their own cutoff and k-meshes, with no correction. The electrons' responses are plain r²SCAN's. The spectrum is of independent electrons on a finer mesh, with the empty bands raised by HSE06's shift. Tauc's line is fitted where α is 30,000 to 200,000 per cm, and no gap is given where it ends well below the cells' lowest transitions. The index is at 633 nm, from ε∞ in a finite field, with that spectrum's dispersion.", "check_against_measurements": {"summary": "Against measurements on dense films and bulk glasses of oxides and oxynitrides, this method's mean error, and its root-mean-square error in a change, were: density 1% low and 5% (45 cases); Young's modulus 18% low and 21% (29 cases); index 1% high and 3% (34 cases); dielectric constant κ 3% low and 37% (76 cases); Tauc gap 13% low and 23% (31 cases, and 1 with no value). Over amorphous materials of all sorts, they were 1% high and 2% for 50 bond lengths, and 1% high and 13% for 53 coordination numbers. No formation energy or thermal conductivity was compared.", "properties": {"density": {"bar": "met", "least_change_taken_as_resolved": "12%"}, "Young's modulus": {"bar": "missed, with an error in a change of 21% (23% among films), against a bar of 11% and 64% for predicting no change", "least_change_taken_as_resolved": "26%"}, "refractive index": {"bar": "missed, with an error in a change of 4.1% among films, against a bar of 3.5% and 19% for predicting no change", "least_change_taken_as_resolved": "7%"}, "dielectric constant κ": {"bar": "missed, with an error in a change of 37% (45% among films), against a bar of 15% and 90% for predicting no change", "least_change_taken_as_resolved": "57%"}, "Tauc gap": {"bar": "missed, with an error in a change of 23%, against a bar of 9% and 39% for predicting no change", "least_change_taken_as_resolved": "26%"}, "mean bond length": {"bar": "missed, with an error in a change of 2.7% among films, against a bar of 2% and 22% for predicting no change", "least_change_taken_as_resolved": "4%"}, "mean coordination number": {"bar": "missed, with an error in a change of 13% (15% among films), against a bar of 10% and 69% for predicting no change", "least_change_taken_as_resolved": "17%"}}}, "known_limit": "In the comparison with measurements, five of nine films with much La or Zr had a calculated κ of 1.6 to 1.8 times the measured one, though two of LaLuO₃ had a third too little. So a rise in κ that comes from adding either may not be real.", "density_g_per_cm3": {"mean": 7.636, "standard_error": 0.033, "cells": 6}, "youngs_modulus_gpa": {"mean": 109.093, "standard_error": 3.651, "cells": 6}, "refractive_index": {"mean": 2.028, "standard_error": 0.004, "cells": 4}, "static_dielectric_constant": {"mean": 19.844, "standard_error": 0.795, "cells": 4}, "tauc_gap_ev": {"mean": 5.525, "standard_error": 0.05, "cells": 4}, "mean_coordination": {"mean": 6.428, "standard_error": 0.048, "cells": 6}, "mean_bond_length_angstrom": {"mean": 2.246, "standard_error": 0.004, "cells": 6}, "formation_energy_ev_per_atom": {"mean": -3.713, "standard_error": 0.006, "cells": 6}, "reuss_lower_bound_on_youngs_modulus_gpa": 93.922, "neighbours": {"Hf": {"O": {"number": 6.161, "median_distance_angstrom": 2.097}}, "La": {"O": {"number": 7.338, "median_distance_angstrom": 2.501}}, "O": {"Hf": {"number": 1.864, "median_distance_angstrom": 2.097}, "La": {"number": 1.505, "median_distance_angstrom": 2.501}, "Si": {"number": 0.174, "median_distance_angstrom": 1.632}}, "Si": {"O": {"number": 4.0, "median_distance_angstrom": 1.632}}}, "spectrum": {"note": "Near and below the gap it includes the defect states that so fast a quench leaves.", "photon_energy_ev": [4.5, 5.0, 5.5, 6.0, 6.5, 7.0, 7.5, 8.0, 8.5], "epsilon_2": [0.0, 0.0, 0.027, 0.332, 1.204, 2.744, 4.004, 4.523, 4.793]}, "notes_on_the_results": {"remarks": ["1 of the 6 melts showed Bragg peaks at first, and ended amorphous only when cooled again, faster.", "HSE06's highest filled and lowest empty levels at Γ, which may be a defect's, lie 5.15, 5.45, 5.49, 5.20 eV apart in the cells. It puts the six levels on each side of the gap 1.16 eV further apart, on average, than r²SCAN does.", "Tauc's line is fitted to the cells' mean r²SCAN spectrum of independent electrons, raised by that much, where α is 30,000 to 200,000 cm⁻¹. α first reaches 10,000 cm⁻¹ at 5.70 eV and 100,000 cm⁻¹ at 6.35 eV.", "The cells' own indices are 2.036, 2.032, 2.028, 2.017, and those cells' mean density is 7.637 g/cm³."]}, "run_times": ["melt and quench on the learned potential PET-MAD-S 1.6 (with VASP's single points, to correct its pressure), 6 runs (96 to 104 atoms): 6,427 to 9,553 s each on 4 vCPUs (AMD EPYC).", "r²SCAN+rVV10 relaxation in VASP, 6 runs (96 to 104 atoms): 455 to 2,980 s each on 16 vCPUs (AMD EPYC).", "r²SCAN response to a field in VASP, 4 runs (96 to 104 atoms): 1,336 to 5,346 s each on 16 vCPUs (AMD EPYC, Intel Xeon).", "r²SCAN+rVV10 force constants in VASP, 4 runs (96 to 104 atoms): 1,052 to 1,896 s each on 16 vCPUs (AMD EPYC, Intel Xeon).", "r²SCAN+rVV10 elastic constants in VASP, 6 runs (96 to 104 atoms): 1,514 to 2,636 s each on 16 vCPUs (AMD EPYC, Intel Xeon).", "HSE06 levels in VASP, 4 runs (96 to 104 atoms): 315 to 483 s each on 16 vCPUs (AMD EPYC).", "r²SCAN optical spectrum in VASP, 4 runs (96 to 104 atoms): 986 to 1,179 s each on 16 vCPUs (AMD EPYC)."]}